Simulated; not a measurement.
{"reaction": "SnMe4 + NH3 → SnMe3(NH2) + CH4", "what": "Exchange of Me in tetramethyltin with NH3, in the gas", "ligands": {"Me": "methyl", "NH2": "amido"}, "about": "Each species is calculated as one uncharged molecule in vacuum, in its lowest form found, whatever its form in a real solid, liquid or vapour. Molecules are chosen to fill series, and some have never been made.", "series": ["Exchange of Me in MMe4 with NH3, in the gas", "Exchange of X in SnX4 with NH3, in the gas", "Exchange of Me in SnMe4 with a co-reactant, in the gas"], "method": {"program": "The DFT code, in Gaussian basis sets, with all electrons and scalar relativity (X2C).", "structures": "Shapes, conformers and spins were searched with the learned potential OrbMol-v2. The lowest few of each spin were then relaxed in PBE0-D3(BJ), which also gave the harmonic vibrations. That used x2c-TZVPPall on C and H, and the energies' basis on other atoms.", "energies": "Single points on those structures, each with a search for lower electronic states, in x2c-TZVPPall (quadruple zeta from K on) with added diffuse functions, and with no counterpoise correction. Open shells are unrestricted, and so is a singlet where that lowers it. Each species has the spin that is lowest in ωB97M-V, which is the main method. ωB97M(2) is a double hybrid.", "CCSD(T)": "On restricted Hartree–Fock orbitals, in x2c-TZVPPall, plus MP2's change on going to x2c-QZVPPall with added diffuse functions. Hf to Hg instead have cc-pwCVTZ-PP and cc-pwCVQZ-PP, with core potentials. The valence is correlated, with any shells just under it, and the rest is frozen. It isn't extrapolated to a complete basis.", "thermal_terms": "An ideal gas at 1 bar, of rigid rotors with PBE0-D3(BJ)'s unscaled harmonic vibrations. The entropy of modes under about 100 cm⁻¹ is damped by Grimme's formula. Only one conformer counts, so entropies and free energies of floppy molecules are rough. All the methods share these terms, and the spin–orbit shift.", "charges_and_bond_orders": "Intrinsic charges and spin populations come from the DFT code's own form of intrinsic atomic orbitals, and bond orders are Wiberg–Mayer indices in similar orbitals.", "spin_orbit_coupling": "Its shift is that of self-consistent two-component PBE0, in a triple-zeta basis with spin–orbit core potentials on heavy atoms. A light degenerate radical has its first-order lowering instead, and a free F, Cl or Br atom has its hydride's shift plus that lowering (an atom's from the DFT code's built-in PBE atom)."}, "check_against_measurements": "This reaction counts as unchecked, as the check had too few cases like it. On 30 measured exchange enthalpies (nearly all the mean, per ligand, of replacing all of a centre's halides, methyls or hydrides with HF or water), ωB97M-V is off by a mean of 5 kJ/mol (11%), and passes the marks that were set beforehand.", "check_of_the_search": "Of 139 random reactions that were searched again, with 2.5 times the effort and other random starts, 0 of 263 species and 2 of 32 saddles came out over 4 kJ/mol lower. The largest fall in a barrier was 41 kJ/mol (13%). The reaction enthalpies moved by a mean of 0.1 kJ/mol (0.04%). That leaves out 1 whose repeat hadn't ended.", "products_less_reactants": {"enthalpy_at_298_K_kJ_per_mol": {"ωB97M-V": -20.6, "PBE0-D3(BJ)": -18.3, "r²SCAN-D4": -24.4, "ωB97M(2)": -22.1, "CCSD(T)": -21.3}, "agreement": "The 5 values agree on its sign. They span 6 kJ/mol, or 30% of ωB97M-V's.", "its_parts_kJ_per_mol": {"ωB97M-V electronic energy": -19.1, "spin–orbit shift": 0.1, "PBE0-D3(BJ) zero-point energy": -1.3, "heating to 298 K": -0.2}, "PBE0-D3(BJ)_entropy_at_298_K_J_per_mol_K": 12, "ωB97M-V_Gibbs_energy_at_1_bar_kJ_per_mol": {"298 K": -24, "500 K": -27, "700 K": -29}, "D3(BJ)_dispersion's_part_of_PBE0's_value_kJ_per_mol": 1.1}, "barrier": {"path": "One step, in the reactant's spin, in which one molecule of the co-reactant binds to the centre, and passes a hydrogen to the leaving ligand's donor atom. No other mechanism was searched, and one may be faster. Any complex of the two reactants isn't calculated here. Where a Lewis acid meets a base such as NH3 or H2O, the barrier from their complex can be higher by 100 kJ/mol or more.", "search": "It's the lowest found in 16 tries with the learned potential OrbMol-v2, refined in PBE0-D3(BJ). Only the potential's own saddle, which lies close by, was followed downhill to both sides.", "check_against_measurements": "This kind of step is unchecked, as the check had no such case. A check on 9 measured activation energies (of β-hydride elimination from alkyls of B, Al and Ga, and of the decay of SiH4, Si2H6 and GeH4) missed its marks, as only 5 gave a saddle in PBE0. With ωB97M-V added for such saddles, 9 of the same cases give one, and ωB97M-V is off by a mean of 10 kJ/mol (6.3%), and most on Si2H6, whose saddle lies under its products. Its changes between like molecules are 83% off, and too few are clear for a verdict.", "from_the_separate_reactants_to_the_saddle_without_tunnelling": {"enthalpy_at_298_K_kJ_per_mol": {"ωB97M-V": 172.0, "PBE0-D3(BJ)": 160.8, "r²SCAN-D4": 152.6, "ωB97M(2)": 176.8, "CCSD(T)": 177.3}, "agreement": "The 5 values agree on its sign. They span 25 kJ/mol, or 14% of ωB97M-V's.", "its_parts_kJ_per_mol": {"ωB97M-V electronic energy": 183.1, "spin–orbit shift": 0.1, "PBE0-D3(BJ) zero-point energy": -7.3, "heating to 298 K": -3.9}, "PBE0-D3(BJ)_entropy_at_298_K_J_per_mol_K": -133, "ωB97M-V_Gibbs_energy_at_1_bar_kJ_per_mol": {"298 K": 212, "500 K": 238, "700 K": 264}, "D3(BJ)_dispersion's_part_of_PBE0's_value_kJ_per_mol": -11.2}, "saddle_in_PBE0-D3(BJ)": {"imaginary_wavenumber_cm⁻¹": 1068, "breaking": [{"bond": "N–H", "length_Å": 1.173, "order": 0.55}, {"bond": "Sn–C", "length_Å": 2.701, "order": 0.25}], "forming": [{"bond": "C–H", "length_Å": 1.571, "order": 0.3}, {"bond": "Sn–N", "length_Å": 2.209, "order": 0.51}], "moving_hydrogen's_intrinsic_charge_e": 0.28, "centre's_intrinsic_charge_e": 1.3, "atoms_Å": "Sn 0.000 0.000 0.000; C -1.667 -1.310 -0.288; H -1.570 -1.830 -1.239; H -2.583 -0.720 -0.313; H -1.727 -2.031 0.527; C 0.434 -0.095 2.127; H -0.455 0.134 2.717; H 1.221 0.612 2.396; H 0.772 -1.099 2.392; C 1.888 -0.348 -0.945; H 2.472 -1.055 -0.355; H 1.738 -0.732 -1.952; H 2.434 0.593 -1.009; C -0.646 1.032 -2.412; H 0.185 1.513 -2.939; H -0.652 -0.017 -2.728; H -1.577 1.461 -2.805; N -0.633 2.115 0.066; H -0.735 1.846 -1.071; H -1.488 2.337 0.563; H 0.070 2.808 0.297"}}, "rates": {"method": "Transition-state theory for this one path, with no tunnelling or recrossing, for a free precursor molecule in 100 Pa of the co-reactant. It's capped where the step or its reverse would outrun the collisions of hard spheres 5 Å across. Where the two bind by over about 90 kJ/mol, most of the precursor can be held as their complex, and reacts more slowly than this. It's the forward rate alone, in the high-pressure limit, so a small molecule at a reactor's pressure can be far slower, and a surface far faster. The rates aren't checked against measurements, and an error of 10 kJ/mol changes one 8-fold at 300 °C. The methods share their entropies, whose error can be tenfold too, and isn't in the spread.", "200 °C": {"log10_of_the_rate_per_s": {"ωB97M-V": -15.9, "PBE0-D3(BJ)": -14.7, "r²SCAN-D4": -13.8, "ωB97M(2)": -16.5, "CCSD(T)": -16.5}, "spread_across_methods_in_powers_of_ten": 2.7, "in_ωB97M-V": {"set_by": "the saddle", "ΔH_kJ_per_mol": 173, "log10_of_the_prefactor_of_exp(−ΔH/RT)_per_s": 3.2}}, "300 °C": {"log10_of_the_rate_per_s": {"ωB97M-V": -12.5, "PBE0-D3(BJ)": -11.5, "r²SCAN-D4": -10.8, "ωB97M(2)": -13.0, "CCSD(T)": -13.0}, "spread_across_methods_in_powers_of_ten": 2.3, "in_ωB97M-V": {"set_by": "the saddle", "ΔH_kJ_per_mol": 174, "log10_of_the_prefactor_of_exp(−ΔH/RT)_per_s": 3.4}}, "400 °C": {"log10_of_the_rate_per_s": {"ωB97M-V": -10.1, "PBE0-D3(BJ)": -9.2, "r²SCAN-D4": -8.6, "ωB97M(2)": -10.5, "CCSD(T)": -10.5}, "spread_across_methods_in_powers_of_ten": 1.9, "in_ωB97M-V": {"set_by": "the saddle", "ΔH_kJ_per_mol": 175, "log10_of_the_prefactor_of_exp(−ΔH/RT)_per_s": 3.5}}}, "species": [{"species": "SnMe4", "name": "tetramethyltin", "formula": "C4H12Sn", "spin": "singlet", "starts_relaxed": {"by the learned potential": 16, "by DFT, until clearly higher": 1}, "in_PBE0-D3(BJ)": {"bonds_to_the_centre": [{"ligand": "Me", "count": 4, "distances_Å": {"Sn–C": 2.149}, "bond_order": 0.88, "relaxed_force_constant_N_per_m": 212, "ligand's_intrinsic_charge_e": -0.3}], "angles_degrees": {"C–Sn–C": [109, 110]}, "centre's_charge_e": {"intrinsic": 1.19, "Bader": 1.61}, "dipole_moment_D": 0.0, "highest_filled_level_eV": -7.66, "orbital_gap_eV": 7.29, "zero_point_energy_kJ_per_mol": 376.8, "entropy_at_298_K_J_per_mol_K": 402, "strongest_harmonic_infrared_bands_[cm⁻¹,km/mol]": [[533, 98], [778, 240], [1218, 20], [3058, 53], [3151, 69]], "atoms_Å": "Sn 0.000 0.000 0.000; C -1.851 -1.079 0.164; H -1.741 -1.921 0.848; H -2.154 -1.461 -0.811; H -2.638 -0.425 0.541; C 0.585 0.716 1.939; H -0.180 1.378 2.346; H 1.522 1.269 1.873; H 0.722 -0.120 2.626; C 1.523 -1.304 -0.772; H 1.671 -2.153 -0.104; H 1.234 -1.681 -1.754; H 2.468 -0.769 -0.869; C -0.258 1.666 -1.333; H 0.669 2.235 -1.413; H -0.537 1.316 -2.327; H -1.042 2.328 -0.966"}}, {"species": "NH3", "name": "ammonia", "formula": "H3N", "smiles": "N", "spin": "singlet"}, {"species": "SnMe3(NH2)", "name": "amidotrimethyltin", "formula": "C3H11NSn", "spin": "singlet", "starts_relaxed": {"by the learned potential": 24, "by DFT, until clearly higher": 2}, "in_PBE0-D3(BJ)": {"bonds_to_the_centre": [{"ligand": "Me", "count": 2, "distances_Å": {"Sn–C": 2.141}, "bond_order": 0.87, "relaxed_force_constant_N_per_m": 217, "ligand's_intrinsic_charge_e": -0.29}, {"ligand": "Me", "count": 1, "distances_Å": {"Sn–C": 2.152}, "bond_order": 0.83, "relaxed_force_constant_N_per_m": 207, "ligand's_intrinsic_charge_e": -0.31}, {"ligand": "NH2", "count": 1, "distances_Å": {"Sn–N": 2.046}, "bond_order": 0.83, "relaxed_force_constant_N_per_m": 249, "ligand's_intrinsic_charge_e": -0.41}], "angles_degrees": {"C–Sn–C": [111, 113], "C–Sn–N": [105, 112]}, "centre's_charge_e": {"intrinsic": 1.3, "Bader": 1.75}, "dipole_moment_D": 1.19, "highest_filled_level_eV": -6.73, "orbital_gap_eV": 6.27, "zero_point_energy_kJ_per_mol": 348.6, "entropy_at_298_K_J_per_mol_K": 420, "strongest_harmonic_infrared_bands_[cm⁻¹,km/mol]": [[532, 184], [780, 138], [835, 32], [3059, 33], [3153, 32]], "atoms_Å": "Sn 0.000 0.000 0.000; C 0.367 1.471 -1.511; H 0.462 0.984 -2.481; H 1.290 2.010 -1.297; H -0.452 2.190 -1.555; C -0.080 0.906 1.950; H -0.915 1.604 2.012; H -0.208 0.139 2.715; H 0.844 1.448 2.150; C -1.759 -1.159 -0.374; H -1.886 -1.914 0.402; H -1.671 -1.658 -1.338; H -2.643 -0.521 -0.384; N 1.546 -1.328 -0.176; H 1.491 -2.108 0.465; H 2.459 -0.909 -0.049"}}, {"species": "CH4", "name": "methane", "formula": "CH4", "smiles": "C", "spin": "singlet"}], "run_times": ["search over shapes, conformers and spins, with the learned potential OrbMol-v2, 4 runs (4 to 17 atoms): 11 to 71 s each on 4 vCPUs (AMD EPYC).", "PBE0-D3(BJ) relaxations and vibrations, in the DFT code, 2 runs (16 to 17 atoms): 74 to 135 s each on 8 vCPUs (AMD EPYC).", "single points in four functionals, with PBE0's charges and bond orders, in the DFT code, 3 runs (16 to 21 atoms): 67 to 110 s each on 8 vCPUs (AMD EPYC).", "PBE0-D3(BJ) relaxations and vibrations, in the DFT code, 2 runs (4 to 5 atoms): 7 s each on 4 vCPUs (AMD EPYC).", "single points in four functionals, with PBE0's charges and bond orders, in the DFT code, 2 runs (4 to 5 atoms): 14 to 15 s each on 4 vCPUs (AMD EPYC).", "PBE0 single points without and with spin–orbit coupling, in the DFT code, 4 runs (4 to 17 atoms): 3 to 15 s each on 4 vCPUs (AMD EPYC).", "CCSD(T) in a triple-zeta basis, and MP2 in a quadruple-zeta one, in the DFT code, 3 runs (16 to 21 atoms): 81 to 289 s each on 16 vCPUs (AMD EPYC).", "CCSD(T) in a triple-zeta basis, and MP2 in a quadruple-zeta one, in the DFT code, 2 runs (4 to 5 atoms): 3 to 5 s each on 4 vCPUs (AMD EPYC).", "search for the saddle point, with the learned potential OrbMol-v2 (21 atoms): 309 s on 4 vCPUs (AMD EPYC).", "PBE0-D3(BJ) saddle search and vibrations, in the DFT code (21 atoms): 93 s on 8 vCPUs (AMD EPYC).", "PBE0 single points without and with spin–orbit coupling, in the DFT code (21 atoms): 12 s on 8 vCPUs (AMD EPYC)."]}